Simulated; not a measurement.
{"formula": "V4Si2CN", "space_group": "P-3m1", "property": "relaxed structure and formation energy", "method": {"name": "r²SCAN", "program": "dft", "known_error": "On alloys and other crystals with few anions or none in our tests, it missed measured formation enthalpies by 0.05 eV per atom and volumes by 1.5% on average. Its competing phases and elements may have used any of our builds. Put on one zero, their energies agreed within 0.13 meV per atom in nine of ten, but about one magnetic run in fifty ended in another state."}, "notes": ["A learned potential took the relaxation's first steps, and DFT finished it. No distortion of lower symmetry was looked for, except any that an order of spins or orbitals brings, so the crystal may be unstable against one.", "The hull is built from a list of measured and predicted phases of these elements, in the same method. Most of those were relaxed by a learned potential and then loosely by DFT, which in a few left the potential's cell as it was.", "In our tests the cohesive energies of 22 transition metals missed by 0.4 eV per atom on average, and a compound carries its elements' errors in proportion.", "The states at the Fermi level are averaged over about 0.1 eV.", "A label such as V1 counts that element's sites, in the structure's order.", "Our list of phases has no other structure of this formula, so none was compared."], "values": {"formation_energy_eV_per_atom": -0.706, "energy_above_hull_meV_per_atom": 121, "cohesive_energy_eV_per_atom": 5.76, "band_gap_eV": 0.0, "states_at_fermi_level_per_eV_per_atom": 0.66, "unenhanced_sommerfeld_coefficient_mJ_per_K2_per_mol_of_atoms": 1.55, "density_g_per_cm3": 5.34, "volume_Å3_per_atom": 11.11, "magnetic_order": "none", "dimensions_of_bonding": 3, "is_polar": false, "nearest_neighbours_Å": {"V–N": 2.01, "V–C": 2.03, "V–Si": 2.53}, "neighbours": {"V1": "3 C at 2.03 Å, 3 Si at 2.53 Å and 9 V (3 at 2.80 and 6 at 2.93 Å)", "V2": "3 N at 2.01 Å, 3 Si at 2.54 Å and 9 V (3 at 2.74 and 6 at 2.93 Å)", "Si": "6 V (3 at 2.53 and 3 at 2.54 Å) and 6 Si at 2.93 Å [distorted anticuboctahedron]", "C": "6 V at 2.03 Å [CV₆ octahedron]", "N": "6 V at 2.01 Å [NV₆ octahedron, angles 86 to 94°]"}, "lowest_mixture_of_other_formulas": [{"formula": "V10Si6C", "space_group": "P-31m", "share_of_atoms": 0.565, "formation_energy_eV_per_atom": -0.683, "structure_is_by_analogy": true}, {"formula": "V6C5", "space_group": "P3_112", "share_of_atoms": 0.202, "formation_energy_eV_per_atom": -0.662, "structure_is_from": "the Materials Project"}, {"formula": "Si3N4", "space_group": "P6_3/m", "share_of_atoms": 0.118, "formation_energy_eV_per_atom": -1.283, "structure_is_from": "the Materials Project"}, {"formula": "VN", "space_group": "P-6m2", "share_of_atoms": 0.115, "formation_energy_eV_per_atom": -1.355, "structure_is_from": "the Materials Project"}], "energy_above_that_mixture_meV_per_atom": 121}, "structure": {"cell": {"a": 2.933, "c": 11.931}, "sites": [["V", "2d", "1/3", "2/3", 0.0934], ["V", "2d", "1/3", "2/3", 0.4097], ["Si", "2d", "1/3", "2/3", 0.7487], ["C", "1a", 0, 0, 0], ["N", "1b", 0, 0, 0.5]], "relaxed_in": "r²SCAN", "before_relaxation": {"source": "a calculated one from the Open Quantum Materials Database", "space_group": "P-3m1", "cell": {"a": 2.929, "c": 12.056}, "sites": [["V", "2d", "1/3", "2/3", 0.0927], ["V", "2d", "1/3", "2/3", 0.4097], ["Si", "2d", "1/3", "2/3", 0.7489], ["C", "1a", 0, 0, 0], ["N", "1b", 0, 0, 0.5]]}}, "notes_on_the_results": {"notes": ["Through its 3 C, V1 shares edges with 3 V, and corners with 9 V (V–C–V 93 to 180°). Through its 3 N, V2 shares edges with 3 V, and corners with 9 V (V–N–V 94 to 180°). That count leaves out Si.", "The formation energy is relative to bcc V, diamond Si, graphite and N₂ molecules.", "No lower state came from starting with parallel or opposed spins."]}, "run_times": {"relaxation_and_ground_state": ["The learned potential PET-OMat, first guess at the structure, which DFT may not use (8 atoms): 11 s on 4 vCPUs (Intel Xeon).", "r²SCAN single point, 10 runs (8 atoms): from 6 s (432 k-points, light settings) to 46 s (432 k-points, spin-polarised, light settings) on 4 vCPUs, summing to 3.2 min.", "r²SCAN single point (16 atoms, 216 k-points, spin-polarised, light settings): 6 s on 16 vCPUs (AMD EPYC).", "r²SCAN relaxation (8 atoms, 676 k-points, 6 steps): 8 s on 16 vCPUs (Intel Xeon).", "r²SCAN single point with band energies (8 atoms, 676 k-points, bands at 298 k-points): 6 s on 16 vCPUs (AMD EPYC).", "Together these used 19 vCPU-minutes."]}}